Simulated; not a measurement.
{"formula": "SrAl2SiS6", "space_group": "C2/c", "property": "spin–orbit splittings at the band edges", "method": {"name": "r²SCAN with spin–orbit coupling", "program": "dft", "known_error": "In our tests on 11 semiconductors with no atom heavier than tellurium, r²SCAN's split-off energies were typically 5% under the measured ones (in Carrier and Wei, arXiv:cond-mat/0403409), while its gaps are usually too narrow, and its spin splittings have had only one test against measurement (Sakano et al., arXiv:1205.3005)."}, "notes": ["The bands, and so the gap, were made self-consistent with spin–orbit coupling, with no atom moved.", "The crystal has an inversion, which with time reversal keeps every level twofold, so no band's spins are split.", "Coordinates of k are in the reciprocal axes of the conventional cell.", "The remaining notes are on the crystal's structure and ground state.", "The gap in r²SCAN+rVV10 is typically 20 to 30% too narrow, by our tests."], "structure": {"cell": {"a": 12.425, "b": 13.017, "c": 6.716, "beta": 115.27}, "sites": [["Sr", "4e", 0, 0.1463, 0.25], ["Al", "8f", 0.2349, 0.0854, 0.8668], ["Si", "4e", 0, 0.6962, 0.25], ["S", "8f", 0.0745, 0.3837, 0.0545], ["S", "8f", 0.1397, 0.2312, 0.6952], ["S", "8f", 0.1589, 0.0333, 0.0946]], "relaxed_in": "r²SCAN+rVV10", "starting_structure": "a calculated one from the Alexandria database"}, "values": {"r²SCAN_gap_without_the_coupling_eV": 3.32, "r²SCAN_gap_with_the_coupling_eV": 3.32, "valence_top_at": "zone-boundary point k = (0, 1, 0)", "conduction_bottom_at": "zone-boundary point k = (0, 1, 0)", "valence_spin_splitting_meV": 0, "valence_spin_splitting_coefficient_α_eV_Å": 0, "conduction_spin_splitting_meV": 0, "conduction_spin_splitting_coefficient_α_eV_Å": 0}, "ground_state": {"method": "r²SCAN+rVV10", "program": "dft", "energy_above_hull_meV_per_atom": 81, "magnetic_order": "none"}, "notes_on_the_results": {"notes": ["Without the coupling, neither edge is a threefold level that lies clear of the other bands, so no split-off energy is given."]}, "run_times": {"this_property": ["r²SCAN single point (20 atoms, 24 k-points): 12 s on 4 vCPUs (AMD EPYC).", "r²SCAN single point (20 atoms, 90 k-points): 8 s on 16 vCPUs (AMD EPYC).", "r²SCAN single point with band energies (20 atoms, 24 k-points, bands at 68 k-points): 16 s on 16 vCPUs (AMD EPYC).", "r²SCAN single point with band energies (20 atoms, 24 k-points, bands at 5 k-points): 15 s on 4 vCPUs (AMD EPYC).", "r²SCAN+SOC single point with band energies (20 atoms, 24 k-points, with a search for the band edges over many further k-points): 27 s on 16 vCPUs (AMD EPYC).", "Together these used 15 vCPU-minutes."]}}